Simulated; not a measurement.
{"formula": "Ba8Se3S4", "space_group": "C2/m", "property": "plasma frequency and Fermi velocity", "method": {"name": "r²SCAN+rVV10", "program": "The DFT code and BoltzTraP2 26.3.1", "known_error": "In our tests on 28 metals, its plasma frequencies missed the measured ones by 13% in the median and were mostly too high, most of all in the magnets Fe and FeSn, at 1.7 and 2.6 times the measured."}, "notes": ["BoltzTraP2 interpolated the bands from 116 irreducible k-points. The sums over the Fermi surface are at 300 K, without spin–orbit coupling. The plasma frequency is Drude's, unscreened. All electrons are taken to have one mean free path λ, which isn't calculated. Correlations that make electrons heavier are left out.", "These are the figures of the magnetic order that is given, and can change much with that order."], "caution": "The crystal's structure or ground state is in some doubt; see the notes after the results.", "values": {"plasma_frequency_eV": 1.85, "rms_fermi_velocity_1e5_m_per_s": 3.71, "resistivity_times_mean_free_path_1e-16_ohm_m2": 55.5, "lowest_plasma_frequency_eV": 1.84, "highest_plasma_frequency_eV": 1.87, "resistivity_times_mean_free_path_along_best_axis_1e-16_ohm_m2": 54.9, "resistivity_times_mean_free_path_along_worst_axis_1e-16_ohm_m2": 56.1, "spin_polarisation_of_current_percent": -5}, "structure": {"cell": {"a": 12.936, "b": 12.938, "c": 9.133, "beta": 134.89}, "sites": [["Ba", "4g", 0, 0.2526, 0], ["Ba", "4h", 0, 0.2559, 0.5], ["Ba", "4i", 0.2586, 0, 0.5059], ["Ba", "4i", 0.2593, 0, 0.0125], ["Se", "2a", 0, 0, 0], ["Se", "4e", 0.25, 0.25, 0], ["S", "2b", 0, 0.5, 0], ["S", "2d", 0, 0.5, 0.5], ["S", "4f", 0.25, 0.25, 0.5]], "relaxed_in": "r²SCAN+rVV10", "starting_structure": "a calculated one from the Alexandria database"}, "ground_state": {"method": "r²SCAN+rVV10", "program": "dft", "energy_above_hull_meV_per_atom": 31, "magnetic_order": "ferromagnetic", "kind_of_order_is_decided_in_this_method": false}, "notes_on_the_results": {"notes": ["The plasma frequency is 1.87 eV at 8° from c, 1.85 along b and 1.84 at 8° from the normal to the bc plane, with a root mean square of 1.85.", "The resistivity times λ is 54.9 × 10⁻¹⁶ Ω m² at 18° from c, 55.6 along b and 56.1 at 18° from the normal to the bc plane, with a harmonic mean of 55.5.", "The mean plasma frequency is 1.27 eV for the majority spin and 1.34 eV for the minority spin, which add in squares. In these sums the two spins have 0.13 and 0.21 states per eV and atom, with root-mean-square velocities of 4.09 and 3.44 × 10⁵ m/s. With one relaxation time, the current's spin polarisation is 5%, in favour of the minority spin.", "The remaining notes are on the crystal's structure and ground state.", "The magnetic order is undecided, since a rougher run with opposed spins, which are slight within the atomic spheres, ended near or below parallel spins and wasn't followed up. DFT often gives a metal weak moments that the real one lacks, so this one's may not be real."]}, "run_times": {"this_property": ["r²SCAN+rVV10 single point with band energies, 3 runs (15 atoms, 192 k-points, spin-polarised): from 43 s (bands at 39 k-points) to 2.5 min (bands at 320 k-points) on 16 vCPUs (AMD EPYC), summing to 4.2 min.", "BoltzTraP2, band interpolation and Boltzmann transport, 2 runs (15 atoms, 7 bands): 3 s (39 irreducible k-points) and 3 s (116 irreducible k-points) on 4 vCPUs (AMD EPYC).", "Together these used 67 vCPU-minutes."]}}